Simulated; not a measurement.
{"formula": "Cs2TcBr6", "space_group": "Fm-3m", "property": "altermagnetism and spin splitting", "method": {"name": "r²SCAN+rVV10", "program": "dft", "known_error": "Its classing of a given order agreed with a second analysis for all 137 antiferromagnets in our tests, so it is as sure as the calculated order and structure."}, "notes": ["The remaining notes are on the crystal's structure and ground state.", "Without a U, the gap in r²SCAN+rVV10 of a compound with moments on an open d shell can be several times too narrow.", "r²SCAN+rVV10 can choose the wrong magnetic order, or give one to a crystal that really has none."], "values": {"is_altermagnet": false, "largest_spin_moment_within_a_sphere_μB": 2.21}, "structure": {"cell": {"a": 10.627}, "sites": [["Cs", "8c", 0.25, 0.25, 0.25], ["Tc", "4a", 0, 0, 0], ["Br", "24e", 0.2377, 0, 0]], "relaxed_in": "r²SCAN+rVV10", "starting_structure": "a calculated one, made by putting other elements into a structure from the Materials Project or the Crystallography Open Database and relaxing it with the learned potential PET-OMat"}, "ground_state": {"method": "r²SCAN+rVV10", "program": "dft", "energy_above_hull_meV_per_atom": 0, "magnetic_order": "antiferromagnetic"}, "notes_on_the_results": {"notes": ["In the calculated order, spins are opposed in 2/3 of the Tc–Tc pairs at 7.51 Å and in none at 10.63 Å. The real crystal's pattern can be another.", "It isn't an altermagnet, since a translation takes one spin's atoms to the other's, which makes the two spins' bands the same at every k-point. None of the orders that were searched is one."]}}